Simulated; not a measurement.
{"formula": "K2Fe(CO3)2", "space_group": "C2/m", "property": "orbital make-up of the electronic states", "method": {"name": "r²SCAN+U (U = 2.5 eV on Fe), with Löwdin's projections of the states", "program": "our DFT code", "known_error": "In our tests on eleven compounds of Cr to Ni, VASP's U, which acts on other orbitals than our DFT code's, gave the d states 1 to 9 points more of the valence edge, in one made the lowest empty state another band's, and moved the d states' centre up by up to 0.4 eV and the anion's p down by up to 0.6 in the five where those were compared, while another choice of orbitals often changes a share by 10 to 60% of itself."}, "notes": ["Our DFT code projects the states on free atoms' orbitals, made orthogonal by Löwdin's method, and our own script averages over energy, so counts and shares are approximate.", "A shell's centre is the mean energy of the middle 80% of its filled states, over all its element's atoms, and its marks are the means around their 10% and 90% points. Its count includes its share of the bonds, so a formally empty shell has one too.", "What a shell has below the lowest energy that is counted, as in the 2s bands of N, O and F, is left out, so its count can be short.", "Energies are from the valence-band top, and states are counted down to −12 eV, or −17 for K 3p. A shell may have gaps between its marks, so its centre is a mean and needn't be a level. Weight in a distant band can pull a mark far out, and the centre too.", "The U lowers the filled states of the shell that it acts on and raises the empty ones, so these figures depend on its size.", "The shares of the highest filled and the lowest empty state are means over any states that are degenerate with them. Those within 0.3 eV can differ, since a flatter band nearby can outweigh that state.", "The rest of the states lies in shells that aren't named, such as most elements' outer s, or in no orbital, as between the atoms. Most metals' empty p shells aren't projected on, so their neighbours' counts and shares take in part of that weight.", "The remaining notes are on the crystal's structure and ground state.", "In our tests on oxides, the gap in r²SCAN with a U missed measured ones by 0.5 eV on average, and was about as often too wide as too narrow.", "r²SCAN+U can choose the wrong magnetic order, or give one to a crystal that really has none.", "With a U, an order of the d orbitals can distort a crystal far more than it really does."], "caution": "The crystal's structure or ground state is in some doubt; see the notes after the results.", "structure": {"cell": {"a": 9.026, "b": 5.229, "c": 6.498, "beta": 118.85}, "sites": [["K", "4i", 0.2112, 0, 0.6299], ["Fe", "2a", 0, 0, 0], ["C", "4i", 0.4024, 0, 0.2162], ["O", "4i", 0.2619, 0, 0.2244], ["O", "8j", 0.0259, 0.2863, 0.7803]], "relaxed_in": "r²SCAN+U (U = 2.5 eV on Fe)", "starting_structure": "a calculated one, made by putting other elements into a structure from the Materials Project or the Crystallography Open Database and relaxing it with the learned potential PET-OMat"}, "values": {"filled_shells": {"K 3p": {"electrons_per_atom": 6.0, "centre_eV": -12.93, "lower_mark_eV": -13.1, "upper_mark_eV": -12.7}, "Fe 3d": {"electrons_per_atom": 6.2, "centre_eV": -3.36, "lower_mark_eV": -6.2, "upper_mark_eV": -0.4}, "C 2p": {"electrons_per_atom": 1.4, "centre_eV": -7.31, "lower_mark_eV": -8.0, "upper_mark_eV": -6.1}, "O 2p": {"electrons_per_atom": 4.9, "centre_eV": -4.37, "lower_mark_eV": -8.5, "upper_mark_eV": -1.6}}, "shares_within_0.3_eV_of_the_valence_band_top_percent": {"Fe 3d": 90, "O 2p": 8, "C 2p": 1, "the rest": 1}, "shares_within_0.3_eV_of_the_conduction_band_bottom_percent": {"Fe 3d": 89, "O 2p": 6, "C 2p": 3, "the rest": 2}, "shares_of_the_highest_filled_state_percent": {"Fe 3d": 87, "O 2p": 12, "the rest": 1}, "shares_of_the_lowest_empty_state_percent": {"Fe 3d": 85, "C 2p": 7, "O 2p": 6, "the rest": 2}}, "ground_state": {"method": "r²SCAN+U", "program": "our DFT code", "energy_above_hull_meV_per_atom": 0, "magnetic_order": "antiferromagnetic"}, "notes_on_the_results": {"notes": ["The highest energy at which K 3p holds most of the states is −12.61 eV, and the next band begins 2.10 eV above that.", "The remaining notes are on the crystal's structure and ground state.", "The crystal's relaxation began in space group R-3m with 11 atoms in the primitive cell, and didn't keep that symmetry.", "The electrons with a U may settle in several states, and this is the lowest that a search found in this cell."]}, "run_times": {"this_property": ["Our DFT code, r²SCAN+U single point with density of states (22 atoms, 80 k-points, 693-point k-mesh for the density of states, spin-polarised): 99 s on 16 vCPUs (Intel Xeon)."]}}